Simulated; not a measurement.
{"formula": "CoAs3", "space_group": "Im-3", "property": "Seebeck coefficient against doping and temperature", "of": {"carriers": "electrons"}, "method": {"name": "Boltzmann equation at a constant relaxation time, on r²SCAN's bands with spin–orbit coupling", "program": "The DFT code and BoltzTraP2 26.3.1", "known_error": "In our tests on 18 doped crystals with gaps under 1 eV in r²SCAN, it missed 76 measured coefficients by 24 μV/K in the median, and nine in ten by under 100."}, "notes": ["BoltzTraP2 interpolated the bands from 116 k-points that symmetry leaves distinct, and misses further points near the edges by about 4 meV.", "The undoped values hang on the gap, and the coefficient above all on the assumption that electrons and holes have the same relaxation time.", "Each mass is that of one parabolic band with as many electrons and the same conductivity or Seebeck coefficient. Those are of the electrons alone, and count the undoped crystal's own among them.", "While one sign of carrier conducts, the coefficient depends on how the relaxation time changes with energy, and not on its length. The second set of values has scattering in proportion to the density of states, which in doped crystals missed measurements by more, nearly always falling short, and sometimes had the wrong sign.", "Doping only moves the Fermi level in the static crystal's bands, which is crude at 10²¹ per cm³. Phonon drag and polarons are left out, and whether the crystal can be so doped or so heated isn't calculated."], "caution": "Some of these results are doubtful; see the notes after them.", "values": {"net_doping_per_cm3": [1e+18, 1e+19, 1e+20, 1e+21], "seebeck_coefficient_microvolt_per_K": {"300 K": [-208, -476, -291, -101], "600 K": [90, -45, -331, -164], "900 K": [74, 45, -230, -208]}, "seebeck_coefficient_with_scattering_by_density_of_states_microvolt_per_K": {"300 K": [292, 204, -123, -79], "600 K": [84, 125, 222, -59], "900 K": [57, 67, 135, 94]}, "conductivity_over_relaxation_time_1e18_per_ohm_m_s": {"300 K": [0.048, 0.25, 2.4, 20], "600 K": [0.91, 0.69, 2.0, 18], "900 K": [2.5, 2.2, 2.4, 16]}, "undoped_seebeck_coefficient_microvolt_per_K": {"300 K": 193, "600 K": 99, "900 K": 76}, "undoped_seebeck_coefficient_with_scattering_by_density_of_states_microvolt_per_K": {"300 K": 187, "600 K": 79, "900 K": 56}, "undoped_conductivity_over_relaxation_time_1e18_per_ohm_m_s": {"300 K": 0.087, "600 K": 0.97, "900 K": 2.5}, "undoped_carriers_of_each_sign_per_cm3": {"300 K": 2.4e+17, "600 K": 4.4e+18, "900 K": 1.6e+19}, "fermi_level_above_the_conduction_band_bottom_eV": {"300 K": [-0.12, -0.07, 0.0, 0.08], "600 K": [-0.24, -0.2, -0.08, 0.06], "900 K": [-0.32, -0.3, -0.18, 0.02]}, "conductivity_mass_in_electron_masses": {"300 K": [1.1, 1.1, 1.2, 1.4], "600 K": [1.4, 1.4, 1.4, 1.6], "900 K": [1.6, 1.6, 1.6, 1.7]}, "seebeck_mass_in_electron_masses": {"300 K": [4.4, 4.4, 4.4, 3.6], "600 K": [3.7, 3.7, 3.7, 3.5], "900 K": [3.6, 3.6, 3.6, 3.5]}, "highest_power_factor_over_relaxation_time_1e10_W_per_m_K2_s": {"300 K": 28, "600 K": 49, "900 K": 71}, "doping_at_that_power_factor_per_cm3": {"300 K": 4e+20, "600 K": 9e+20, "900 K": 1e+21}, "seebeck_coefficient_at_that_power_factor_microvolt_per_K": {"300 K": -180, "600 K": -173, "900 K": -208}, "gap_of_these_bands_eV": 0.17}, "structure": {"cell": {"a": 8.2}, "sites": [["Co", "8c", 0.25, 0.25, 0.25], ["As", "24g", 0, 0.1507, 0.3417]], "relaxed_in": "r²SCAN", "starting_structure": "a measured one from the Crystallography Open Database"}, "ground_state": {"method": "r²SCAN", "program": "dft", "energy_above_hull_meV_per_atom": 0, "magnetic_order": "none"}, "notes_on_the_results": {"notes": ["The undoped crystal's own electrons and holes change the coefficient by 10 μV/K or more up to 10¹⁹ per cm³ at 300 K, up to 10²⁰ at 600 K and up to 10²⁰ at 900 K, and the second set's often at heavier doping and lower temperature too. Those values, of which some even have their sign reversed, hang on the gap, and on giving electrons and holes the same relaxation time. r²SCAN usually makes a gap too narrow. HSE06 gives these bands a gap of 0.58 eV.", "The bands have a gap of 0.17 eV, against a gap of 0.18 eV without spin–orbit coupling.", "Within 0.3 eV of their bottom, the conduction bands have minima at Γ (one valley, shared by 2 bands), at Γ (one valley, 0.02 eV higher), at a point near k = (0.31, 0, 0.11) (6 valleys, 0.03 eV higher), at H (one valley, 0.22 eV higher) and further off at other points. Here k is in the reciprocal axes of the conventional cell. Valleys with a barrier of under 15 meV between them count as one.", "The highest power factor is sought among the dopings of 10¹⁷ to 10²¹ per cm³ that give the coefficient the carriers' own sign, and leave the Fermi level within 0.5 eV of the gap. At 900 K it is still rising at one of those limits.", "The remaining notes are on the crystal's structure and ground state.", "In r²SCAN, a gap as narrow as this crystal's is often half the real one, or less."]}, "run_times": {"this_property": ["r²SCAN+SOC single point with band energies, 4 runs (16 atoms, 4×4×4 k-mesh): from 17 s (bands at 18 k-points) to 57 s (bands at 80 k-points) on 16 vCPUs (AMD EPYC), summing to 1.9 min.", "BoltzTraP2, band interpolation and Boltzmann transport (16 atoms, 7 bands, 116 irreducible k-points): 6 s on 4 vCPUs (AMD EPYC).", "BoltzTraP2, band interpolation and search for valleys (16 atoms, 7 bands, 116 irreducible k-points): 6 s on 4 vCPUs (AMD EPYC).", "Together these used 32 vCPU-minutes."]}}